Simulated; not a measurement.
{"film": "amorphous In–Ga oxide (In:Ga = 2:1)", "defect": "one added H", "series": "Added H atoms in amorphous In–Ga oxide (In:Ga = 2:1), from site to site", "method": "Plane-wave PAW DFT in our DFT code, at the one k-point (¼, ¼, ¼) and at the film's own fixed lattice. r²SCAN found the structures, with the middle of a smooth cutoff at 330 eV in the searches and then at 540 eV. HSE06, DD-PBE0 and HISS are single points at those structures, at 510 eV. DD-PBE0 has 1/ε∞ = 0.259 of exact exchange, by the film's calculated ε∞, and HISS is a double range-separated hybrid. An even number of electrons was relaxed without spin, and then tested for a lower magnetic state in r²SCAN, but in the hybrids only at saddles with a narrow gap. \"HSE06, relaxed\" is no single point, but has each structure converged again in HSE06. At each charge DFT relaxed starting structures about the site, and for a full shell that stayed there a learned potential proposed more. The lowest form at the site was taken, which needn't be the lowest in the cell. Where hops were searched, it then settled, step by step, into any lower minimum that it reaches with its electrons kept, either over less than 0.2 eV or, if that minimum is no hop away, by a way no higher than its lowest hop. Values are for the settled form unless they say otherwise. H was searched throughout one sphere, of radius 3.5 Å about an O, so its forms lie at different places. At +1 it's a hydroxyl. At −1 it was searched as H⁻ on metal, and separately as a hydroxyl beside two electrons that metals trap within 4.2 Å of the H, and a level takes the lower of those in each method unless it says otherwise. That second search mostly began by drawing two metals together as the O between them made way. It had no learned potential, hops or settling, so how fast its form arises is unknown, and charge 0 wasn't started from it. A hop moves an O or H by over 1.5 Å to another site, or changes what an H is bonded to. It keeps any trapped electrons at every minimum and saddle on its way, and in r²SCAN has a barrier back of at least 0.15 eV. Its barrier is r²SCAN's highest saddle over the start, with no zero-point energy or correction for images. Where it has several, those within 0.1 eV of that one were tested too, and some lower ones, as where its prefactor is large. Its rate adds the waiting time over any of them that lengthens the wait by a quarter or more in some method. An untested one may still be the slowest. A rate is along that one way, and counts no time in any minimum but the start. A hop's end may fall further. A single hop may be undone, so these aren't the activation energies of diffusion. Climbing-image nudged elastic bands (NEBs) ran towards the likeliest neighbouring minima. A saddle was sought at each hump, and any that converged was relaxed down both sides, until saddles, or NEBs with no hump, joined the two ends, or a few rounds had run. The lowest hops found are given, with each sort of end in turn. Rates are from harmonic transition-state theory with quantum modes and no thermal expansion, times Skodje and Truhlar's tunnelling factor for a parabolic barrier. A prefactor is one saddle's rate divided by exp(−barrier/kT), so it includes the zero-point energy, which the barrier leaves out. Every method's rate has r²SCAN's prefactor, in which any other mode within 15 cm⁻¹ of zero counts as 15. The modes are the whole cell's, at the lower cutoff. Structures and charges are r²SCAN's. In, Ga and Zn count as bonded to O within 2.65, 2.35 and 2.5 Å, and to H within 2.45, 2.2 and 2.25. A bond to O is broken or made if it passes that by 0.15 Å on both sides. Coordinates are in Å from the O, the vacant site, the H or the middle of two H.", "film's_making": "The film is modelled by 8 cubic, periodic and stoichiometric cells of 180 atoms, with no surface and no hydrogen of their own. A learned potential cooled each from a melt, at 10 K/ps from 1,900 to 700 K, at no pressure. r²SCAN relaxed the cells to zero pressure, though a cube keeps a shear stress of about 1 GPa, and aged them: it put a vacancy (neutral, and +2) or a proton at each O, or a hydride beside each metal atom, relaxed, undid that and relaxed again, and kept any form that was over 0.04 eV lower with no O–O or metal–metal bond. A wider search can still find lower ones. A sputtered or ALD film isn't made so, and its structure may differ.", "known_errors": "At 34 sites r²SCAN's search was repeated with twice the effort and another seed. Of their 50 lowest barriers, 37 stayed within 0.05 eV. The rest moved by a median of 24%, and three several-fold, mostly as the defect began in another form. At the full cutoff and with opposite finite differences, 12 hops' r²SCAN prefactors moved by 0.08 of a decade (root mean square; 20%), but the harmonic approximation itself wasn't tested. Converged again in cells eight times as large, in r²SCAN at the lower cutoff, 61 barriers moved by 0.10 eV (root mean square; 12% of their mean), and most where the defect rearranges the film widely. Nine more had saddles whose filled level lay over r²SCAN's conduction edge or within 0.3 eV of it, and at least four of those ionised. Even with their electrons kept at the defect, the nine fell by 25% on average (17% in HSE06 at those structures), and two by over 75%. At the same structures, 31 r²SCAN barriers differed in VASP by 0.05 eV (root mean square; 6%). Against the RPA at the same structures, 36 barriers of defects with H were on average 12% lower in r²SCAN, and 7 to 8% in HSE06 and DD-PBE0, while HISS's scattered by 12%. For 24 of bare vacancies, the root mean square difference was 5% in HSE06 and DD-PBE0, 10% in r²SCAN and 14% in HISS. ", "lab_check": "We found no measurement of single hops in a film, or of H⁻'s, so only H⁺'s long-range diffusion was tested. For H⁺ in crystalline In₂O₃, HSE06's diffusivity at 450 °C was 6 times the measured one, within our bar of 30 times, but its activation energy was 44% (0.21 eV) too high, which misses our bar of 25%. In amorphous InGaZnO₄, HSE06's diffusivity (a geometric mean of eight cells) was off from four measured ones by a factor of 12 (from the logarithms' root mean square), within the bar of 30, being about 12 times too low at 100 °C and 19 times too high at 400. Its activation energy was 54% (0.44 eV) over the slope through those four, which misses the bar of 25%, and the other methods' were 46 to 68% over. The search was widened after the first comparison, in which HSE06 had a factor of 14 and 61%. The four are from one study, by way of a later paper's figure, of films rich in H whose ratio we took to be 1:1:1, and don't lie on one line: deuterium's slope up to 200 °C is 0.89 eV, and H's from 300 °C is 1.29. In crystalline ZnO, where we set no bar as measured slopes disagree, HSE06's diffusivity at 300 °C was about 85 times two measured ones, which traps may lower. Models of films' anneals and transistors' drift that were built on like calculations have missed their tests against measurements.", "cell": {"atoms": "In48 Ga24 O108", "side_Å": 13.21, "film's_density_g/cm³": 6.44}, "site": "cell 7, site 164, an O that was chosen at random, apart from its cell's others", "charges": [{"charge": "+1", "start": {"hydrogen_is": "a hydroxyl", "hydrogen": [{"nearest_O_Å": 0.989, "next_O_Å": 1.67, "between_those_O_Å": 2.47, "nearest_O's_metals": "In at 2.13 Å (6 O), In at 2.29 Å (6 O), In at 2.31 Å (5 O)", "Bader_charge_e": 0.6}]}, "search": "34 relaxations at neighbouring places, 47 NEBs and 56 saddles", "hops": [{"hop": "the proton moves to another O", "saddles_on_the_way": 2, "H_moves_Å": [0.64], "film's_change": {"furthest_move": "O by 0.75 Å", "move_over_0.5_Å": "2 O", "bonds_broken": "2 Ga–O", "bonds_made": "1 Ga–O"}, "saddle": {"its_unstable_mode_moves_most": "H", "hydrogen": [{"nearest_O_Å": 1.117, "next_O_Å": 1.32, "between_those_O_Å": 2.34, "nearest_O's_metals": "In at 2.11 Å (7 O), In at 2.17 Å (6 O), In at 2.18 Å (6 O)", "Bader_charge_e": 0.61}], "atoms_within_3.5_Å_of_the_moving_H_xyz": "H 0.00 0.00 0.00; O -0.95 0.36 0.46; O 1.31 -0.07 0.08; In 0.52 0.48 2.05; In -0.88 2.33 -0.45; O -0.03 1.37 -2.24; In 2.15 1.35 -1.22; In 1.70 -2.22 0.43; In -2.77 -0.62 0.03; O 0.68 -1.83 2.20; O 0.72 -2.57 -1.35; O -1.96 -1.41 -1.89; Ga -1.22 0.00 -2.83; O 0.02 2.66 1.88; O -2.78 1.26 -1.32; O 1.16 3.15 -0.54; O -1.85 -2.93 0.26", "imaginary_wavenumber_cm⁻¹": 422}, "end": {"hydrogen_is": "a hydroxyl", "hydrogen": [{"nearest_O_Å": 0.976, "next_O_Å": 1.97, "between_those_O_Å": 2.59, "nearest_O's_metals": "In at 2.16 Å (7 O), In at 2.18 Å (6 O), In at 2.26 Å (6 O)", "Bader_charge_e": 0.59}]}, "end_over_the_start_eV": {"r²SCAN": 0.07, "HSE06": 0.16, "DD-PBE0": 0.16, "HISS": 0.24, "HSE06, relaxed": 0.15}, "barrier_eV": {"r²SCAN": 0.23, "HSE06": 0.28, "DD-PBE0": 0.28, "HISS": 0.36, "HSE06, relaxed": 0.28}, "barrier's_range_across_methods": {"eV": 0.13, "percent_of_their_mean": 45}, "zero-point_change_eV": -0.11, "other_saddles_that_slow_it": [{"over_r²SCAN's_highest_eV": {"r²SCAN": -0.01, "HSE06": -0.02, "DD-PBE0": -0.02, "HISS": -0.04}, "imaginary_wavenumber_cm⁻¹": 52, "zero-point_change_eV": -0.03, "prefactor_THz": {"100 °C": 9.5, "250 °C": 7.8, "400 °C": 7.0}}], "rates": {"100 °C": {"prefactor_THz": 110.0, "log10_of_the_rate_per_second": {"r²SCAN": 10.0, "HSE06": 9.4, "DD-PBE0": 9.4, "HISS": 8.5, "HSE06, relaxed": 9.4}, "range_in_decades": 1.5, "H's_rate_over_D's": 1.3}, "250 °C": {"prefactor_THz": 50.0, "log10_of_the_rate_per_second": {"r²SCAN": 10.7, "HSE06": 10.3, "DD-PBE0": 10.3, "HISS": 9.7, "HSE06, relaxed": 10.3}, "range_in_decades": 1.1, "H's_rate_over_D's": 1.3}, "400 °C": {"prefactor_THz": 33.0, "log10_of_the_rate_per_second": {"r²SCAN": 11.1, "HSE06": 10.8, "DD-PBE0": 10.8, "HISS": 10.3, "HSE06, relaxed": 10.8}, "range_in_decades": 0.8, "H's_rate_over_D's": 1.2}}, "notes": ["Its rates, and H's over D's (in r²SCAN), count the other saddle given too, while the barrier and the prefactor beside them are those of r²SCAN's highest alone. A height over it is from single points at both saddles, as the search left them, with spin tested only at a narrow gap. Relaxed HSE06 takes HSE06's."]}, {"hop": "the proton moves to another O", "saddles_on_the_way": 2, "H_moves_Å": [2.26], "film's_change": {"furthest_move": "O by 1.18 Å", "move_over_0.5_Å": "7 O, 1 In and 1 Ga", "bonds_broken": "4 In–O and 3 Ga–O", "bonds_made": "3 In–O and 2 Ga–O"}, "saddle": {"its_unstable_mode_moves_most": "H", "hydrogen": [{"nearest_O_Å": 1.115, "next_O_Å": 1.41, "between_those_O_Å": 2.47, "nearest_O's_metals": "Ga at 1.97 Å (5 O), In at 2.24 Å (6 O), In at 2.28 Å (5 O)", "Bader_charge_e": 0.61}], "atoms_within_3.5_Å_of_the_moving_H_xyz": "H 0.00 0.00 0.00; O -0.77 0.43 -0.68; O 0.75 -0.11 1.19; In -1.24 1.40 1.29; In 2.13 1.35 0.60; Ga -2.12 -0.88 -1.25; O -1.78 -0.48 2.02; O 0.53 2.69 1.10; O -0.61 -1.85 -2.24; Ga 0.79 -2.66 -1.31; In -0.72 1.97 -2.37; O 2.70 0.97 -1.35; O 2.36 -2.08 -0.64; In -0.10 -0.64 3.19; O -0.07 -3.30 0.15", "imaginary_wavenumber_cm⁻¹": 482}, "end": {"hydrogen_is": "a hydroxyl", "hydrogen": [{"nearest_O_Å": 0.97, "next_O_Å": 2.47, "between_those_O_Å": 2.71, "nearest_O's_metals": "Ga at 2.07 Å (5 O), In at 2.24 Å (5 O), In at 2.27 Å (5 O)", "Bader_charge_e": 0.58}]}, "end_over_the_start_eV": {"r²SCAN": 0.61, "HSE06": 0.62, "DD-PBE0": 0.62, "HISS": 0.66, "HSE06, relaxed": 0.57}, "barrier_eV": {"r²SCAN": 0.92, "HSE06": 0.89, "DD-PBE0": 0.89, "HISS": 0.91, "HSE06, relaxed": 0.9}, "barrier's_range_across_methods": {"eV": 0.03, "percent_of_their_mean": 4}, "zero-point_change_eV": -0.09, "rates": {"100 °C": {"prefactor_THz": 79.0, "log10_of_the_rate_per_second": {"r²SCAN": 1.4, "HSE06": 1.9, "DD-PBE0": 1.8, "HISS": 1.7, "HSE06, relaxed": 1.8}, "range_in_decades": 0.4, "H's_rate_over_D's": 2.9}, "250 °C": {"prefactor_THz": 35.0, "log10_of_the_rate_per_second": {"r²SCAN": 4.7, "HSE06": 5.0, "DD-PBE0": 4.9, "HISS": 4.8, "HSE06, relaxed": 4.9}, "range_in_decades": 0.3, "H's_rate_over_D's": 2.1}, "400 °C": {"prefactor_THz": 23.0, "log10_of_the_rate_per_second": {"r²SCAN": 6.5, "HSE06": 6.7, "DD-PBE0": 6.7, "HISS": 6.6, "HSE06, relaxed": 6.6}, "range_in_decades": 0.2, "H's_rate_over_D's": 1.8}}}, {"hop": "the proton moves to another O", "saddles_on_the_way": 2, "H_moves_Å": [1.79], "film's_change": {"furthest_move": "O by 0.80 Å", "move_over_0.5_Å": "4 O and 1 In", "bonds_broken": "1 In–O and 2 Ga–O", "bonds_made": "1 In–O and 1 Ga–O"}, "saddle": {"its_unstable_mode_moves_most": "H", "hydrogen": [{"nearest_O_Å": 1.194, "next_O_Å": 1.27, "between_those_O_Å": 2.42, "nearest_O's_metals": "In at 2.12 Å (6 O), In at 2.18 Å (6 O), In at 2.20 Å (6 O)", "Bader_charge_e": 0.6}], "atoms_within_3.5_Å_of_the_moving_H_xyz": "H 0.00 0.00 0.00; O -0.49 1.04 -0.32; O 0.57 -0.85 0.75; In 1.01 1.44 1.21; O 2.23 0.87 -0.44; In -2.41 0.28 -0.80; In 2.13 -1.46 -0.47; In -0.93 -2.18 1.41; O 0.97 -1.48 -2.14; O -2.49 -0.65 1.21; O -1.59 -2.57 -0.57; O -1.64 -0.70 -2.65; In -0.36 3.02 -1.27; Ga -0.65 -2.41 -2.19; O 0.67 0.89 3.16", "imaginary_wavenumber_cm⁻¹": 989}, "end": {"hydrogen_is": "a hydroxyl", "hydrogen": [{"nearest_O_Å": 0.986, "next_O_Å": 1.84, "between_those_O_Å": 2.73, "nearest_O's_metals": "In at 2.12 Å (6 O), In at 2.14 Å (6 O), In at 2.55 Å (6 O)", "Bader_charge_e": 0.59}]}, "end_over_the_start_eV": {"r²SCAN": 0.72, "HSE06": 0.75, "DD-PBE0": 0.76, "HISS": 0.79, "HSE06, relaxed": 0.63}, "barrier_eV": {"r²SCAN": 1.02, "HSE06": 1.11, "DD-PBE0": 1.13, "HISS": 1.24, "HSE06, relaxed": 1.06}, "barrier's_range_across_methods": {"eV": 0.22, "percent_of_their_mean": 20}, "zero-point_change_eV": -0.15, "rates": {"100 °C": {"prefactor_THz": 11000.0, "log10_of_the_rate_per_second": {"r²SCAN": 2.2, "HSE06": 1.0, "DD-PBE0": 0.8, "HISS": -0.8, "HSE06, relaxed": 1.7}, "range_in_decades": 3.0, "H's_rate_over_D's": 4.8}, "250 °C": {"prefactor_THz": 2700.0, "log10_of_the_rate_per_second": {"r²SCAN": 5.6, "HSE06": 4.7, "DD-PBE0": 4.6, "HISS": 3.4, "HSE06, relaxed": 5.2}, "range_in_decades": 2.1, "H's_rate_over_D's": 3.0}, "400 °C": {"prefactor_THz": 1400.0, "log10_of_the_rate_per_second": {"r²SCAN": 7.5, "HSE06": 6.8, "DD-PBE0": 6.7, "HISS": 5.8, "HSE06, relaxed": 7.2}, "range_in_decades": 1.7, "H's_rate_over_D's": 2.3}}, "notes": ["Its prefactor is unusually large, as the modes are much softer at the saddle. The harmonic rate may be too high, or another of its saddles may limit it."]}]}, {"charge": "−1", "start": {"hydrogen_is": "H on metal", "hydrogen": [{"nearest_O_Å": 2.519, "its_metals": "Ga at 1.57 Å (3 O), In at 2.07 Å (5 O)", "Bader_charge_e": -0.48}]}, "search": "63 relaxations at neighbouring places, 26 NEBs and 35 saddles", "ionising": "It can give electrons to the conduction band, as it becomes a hydroxyl. In r²SCAN the lowest such way found has its top 1.19 eV over the start. That is only an upper bound, and has no rate, since the band lies well over its true edge at this k-point.", "hops": [{"hop": "from H on metal to a hydroxyl", "saddles_on_the_way": 1, "H_moves_Å": [1.82], "film's_change": {"furthest_move": "O by 1.06 Å", "move_over_0.5_Å": "3 O and 1 In", "bonds_broken": "3 In–O and 1 Ga–O", "bonds_made": "1 In–O and 1 Ga–O"}, "saddle": {"its_unstable_mode_moves_most": "H", "hydrogen": [{"nearest_O_Å": 1.342, "next_O_Å": 2.65, "between_those_O_Å": 2.68, "nearest_O's_metals": "In at 2.06 Å (7 O), In at 2.08 Å (5 O), In at 2.25 Å (5 O)", "its_metals": "Ga at 1.73 Å (3 O), In at 2.23 Å (5 O)", "Bader_charge_e": 0.02}], "atoms_within_3.5_Å_of_the_moving_H_xyz": "H 0.00 0.00 0.00; O 0.62 -1.03 0.60; Ga -1.15 0.92 -0.92; In -0.66 0.00 2.13; O 1.14 1.12 2.11; O -0.21 1.08 -2.53; O -1.85 -1.71 1.24; In 2.53 -0.50 1.16; O -2.47 -0.31 -1.44; In -0.26 -2.88 0.24; O 2.53 1.38 -0.48; In 1.16 2.63 0.71; O -2.11 2.46 -0.51; O -0.19 -2.01 -2.64; O -1.69 1.80 2.39", "imaginary_wavenumber_cm⁻¹": 1164}, "end": {"hydrogen_is": "a hydroxyl", "hydrogen": [{"nearest_O_Å": 0.974, "next_O_Å": 2.29, "between_those_O_Å": 3.18, "nearest_O's_metals": "In at 2.14 Å (5 O), In at 2.14 Å (7 O), In at 2.41 Å (5 O)", "Bader_charge_e": 0.6}], "trapped_electrons": {"of_the_highest_filled_level": "Ga with 3 O has 19% (and gains 0.63 e), In with 5 O has 15% (and gains 0.42 e)", "closest_of_those_metals": "Ga–In at 2.60 Å, against 3.09 in the perfect film"}}, "end_over_the_start_eV": {"r²SCAN": -0.17, "HSE06": -0.13, "DD-PBE0": -0.1, "HISS": 0.16, "HSE06, relaxed": -0.14}, "barrier_eV": {"r²SCAN": 0.74, "HSE06": 0.85, "DD-PBE0": 0.88, "HISS": 1.14, "HSE06, relaxed": 0.86}, "barrier's_range_across_methods": {"eV": 0.4, "percent_of_their_mean": 45}, "zero-point_change_eV": -0.11, "rates": {"100 °C": {"prefactor_THz": 1800.0, "log10_of_the_rate_per_second": {"HSE06": 3.8, "DD-PBE0": 3.4, "HISS": -0.2, "HSE06, relaxed": 3.7}, "range_in_decades": 3.9, "H's_rate_over_D's": 3.7}, "250 °C": {"prefactor_THz": 560.0, "log10_of_the_rate_per_second": {"HSE06": 6.5, "DD-PBE0": 6.3, "HISS": 3.7, "HSE06, relaxed": 6.5}, "range_in_decades": 2.8, "H's_rate_over_D's": 2.3}, "400 °C": {"prefactor_THz": 350.0, "log10_of_the_rate_per_second": {"HSE06": 8.2, "DD-PBE0": 8.0, "HISS": 6.0, "HSE06, relaxed": 8.1}, "range_in_decades": 2.2, "H's_rate_over_D's": 1.9}}, "notes": ["At the saddle, in r²SCAN, the highest filled level lies over the conduction edge or within 0.3 eV of it, so in a larger cell the band may take its electrons.", "At the end, in r²SCAN, the highest filled level lies over the conduction edge or within 0.3 eV of it, so in a larger cell the band may take its electrons."]}, {"hop": "H moves among the metals", "saddles_on_the_way": 2, "at_the_highest": "a rearrangement on the way", "H_moves_Å": [3.72], "film's_change": {"furthest_move": "O by 1.66 Å", "move_over_0.5_Å": "4 O and 2 Ga", "bonds_broken": "3 In–O and 2 Ga–O", "bonds_made": "5 In–O and 1 Ga–O"}, "saddle": {"its_unstable_mode_moves_most": "O", "hydrogen": [{"nearest_O_Å": 2.085, "its_metals": "Ga at 1.64 Å (4 O), In at 1.91 Å (5 O)", "Bader_charge_e": -0.42}], "moving_O's_metals": "In at 2.03 Å (7 O), In at 2.09 Å (6 O), In at 2.14 Å (5 O), Ga at 2.32 Å (4 O)", "atoms_within_3.5_Å_of_the_moving_O_xyz": "O 0.00 0.00 0.00; In 1.93 0.52 0.35; In -1.17 0.95 1.45; In -0.82 -1.91 -0.52; H -0.83 -0.72 -2.01; Ga -1.24 0.85 -1.76; O -2.43 -0.79 0.49; O 0.58 2.17 1.44; O -1.49 2.35 -0.67; Ga 0.37 -1.58 2.50; O 0.05 -2.78 1.14; O 1.77 -0.29 2.49; O 2.57 -0.34 -1.66; O 1.83 2.32 -1.20; O -1.12 -0.60 3.01; O 2.73 -1.87 0.53", "imaginary_wavenumber_cm⁻¹": 94}, "end": {"hydrogen_is": "H on metal", "hydrogen": [{"nearest_O_Å": 2.27, "its_metals": "In at 1.72 Å (5 O)", "Bader_charge_e": -0.33}]}, "end_over_the_start_eV": {"r²SCAN": 0.36, "HSE06": 0.18, "DD-PBE0": 0.17, "HISS": 0.08, "HSE06, relaxed": 0.17}, "barrier_eV": {"r²SCAN": 0.88, "HSE06": 0.71, "DD-PBE0": 0.7, "HISS": 0.63, "HSE06, relaxed": 0.72}, "barrier's_range_across_methods": {"eV": 0.25, "percent_of_their_mean": 34}, "zero-point_change_eV": 0.04, "rates": {"100 °C": {"prefactor_THz": 5.1, "log10_of_the_rate_per_second": {"r²SCAN": 0.9, "HSE06": 3.2, "DD-PBE0": 3.2, "HISS": 4.2, "HSE06, relaxed": 3.0}, "range_in_decades": 3.4, "H's_rate_over_D's": 1.0}, "250 °C": {"prefactor_THz": 6.9, "log10_of_the_rate_per_second": {"r²SCAN": 4.4, "HSE06": 6.0, "DD-PBE0": 6.1, "HISS": 6.8, "HSE06, relaxed": 5.9}, "range_in_decades": 2.4, "H's_rate_over_D's": 1.0}, "400 °C": {"prefactor_THz": 7.8, "log10_of_the_rate_per_second": {"r²SCAN": 6.3, "HSE06": 7.6, "DD-PBE0": 7.6, "HISS": 8.2, "HSE06, relaxed": 7.5}, "range_in_decades": 1.9, "H's_rate_over_D's": 1.0}}}]}], "note_on_the_runs": "A run of rough relaxations has up to four, with the time of all and the steps of the longest.", "run_times": ["rough r²SCAN relaxations of a search, in our DFT code, 28 runs (181 atoms): 96 to 554 s each on 8 vCPUs (AMD EPYC).", "rough r²SCAN bands, with their saddles and descents, in our DFT code, 73 runs (181 atoms): 178 to 2,770 s each on 8 vCPUs (AMD EPYC, Intel Xeon).", "r²SCAN saddle search and single point, in our DFT code, 6 runs (181 atoms): 241 to 1,298 s each on 8 vCPUs (AMD EPYC, Intel Xeon).", "single points in HSE06, DD-PBE0, HISS, with the search for lower states, in our DFT code, 6 runs (181 atoms): 41 to 105 s each on one H100.", "HSE06 saddle search and single point, in our DFT code, 4 runs (181 atoms): 32 to 47 s each on one H100.", "r²SCAN relaxation and single point, in our DFT code, 5 runs (181 atoms): 193 to 1,187 s each on 8 vCPUs (AMD EPYC, Intel Xeon).", "HSE06 relaxation and single point, in our DFT code, 4 runs (181 atoms): 25 to 29 s each on one H100.", "the whole cell's rough r²SCAN force constants, by finite differences, in our DFT code, 7 runs (181 atoms): 13,762 to 34,371 s each on 4 vCPUs (AMD EPYC, Intel Xeon).", "single points in HSE06, DD-PBE0, HISS, with the search for lower states, in our DFT code, 4 runs (181 atoms): 849 to 2,119 s each on 16 vCPUs (AMD EPYC, Intel Xeon).", "HSE06 saddle search and single point, in our DFT code (181 atoms): 884 s on 16 vCPUs (AMD EPYC).", "HSE06 relaxation and single point, in our DFT code (181 atoms): 431 s on 16 vCPUs (AMD EPYC).", "the whole cell's rough r²SCAN force constants, by finite differences, in our DFT code (181 atoms): 201 s on one H100.", "single points in r²SCAN, HSE06, DD-PBE0, HISS, with the search for lower states, in our DFT code, 2 runs (181 atoms): 44 to 47 s each on one H100."]}